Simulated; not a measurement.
{"material": "amorphous Fe₇₆B₁₃Zr₁₁", "nominal_atomic_percent": {"B": 13.0, "Fe": 76.0, "Zr": 11.0}, "how_its_cells_were_made": "The learned potential PET-OMat-S 1.0 cooled 4 melts of about 100 atoms (starting temperature 2900 to 3200 K) at 79 to 89 K/ps, with its pressure corrected to DFT's, to 45% of their starting temperature, and then to 300 K in a few ps. VASP, in r²SCAN at one k-point, with collinear spin from a ferromagnetic start, then relaxed each glass's atoms and volume at 0 K. So fast a quench leaves more disorder than a real glass has, and the composition may really crystallise or unmix.", "cell": "Number 2 of 4. One cell's values scatter about the glass's.", "atoms_in_the_cell": {"B": 14, "Fe": 78, "Zr": 11}, "structure": {"method": "A learned potential's quench, relaxed in r²SCAN by VASP.", "cubic_cell_side_angstrom": 10.799, "positions_angstrom": {"B": [[4.34, 2.03, 9.51], [9.33, 4.4, 7.35], [1.82, 5.86, 7.73], [8.15, 3.26, 8.15], [2.98, 7.13, 0.94], [2.7, 10.75, 4.99], [5.73, 4.85, 7.83], [8.59, 6.16, 2.36], [0.57, 2.52, 2.64], [7.41, 8.41, 3.47], [2.56, 10.15, 1.5], [3.24, 8.74, 8.83], [7.84, 3.25, 4.92], [10.58, 1.35, 5.64]], "Fe": [[6.08, 3.11, 8.69], [0.77, 10.31, 5.83], [7.96, 5.31, 8.84], [1.07, 0.69, 1.83], [1.83, 5.33, 0.76], [3.79, 4.41, 4.22], [5.88, 6.79, 8.05], [1.51, 3.93, 3.96], [7.84, 8.06, 1.43], [3.75, 0.02, 9.18], [4.91, 0.06, 5.26], [5.87, 2.38, 4.79], [6.82, 7.46, 10.12], [6.37, 10.44, 7.36], [3.4, 1.21, 0.58], [10.17, 6.99, 1.16], [10.12, 9.74, 8.81], [10.19, 5.14, 10.38], [1.39, 10.58, 10.45], [6.13, 4.69, 4.32], [1.44, 9.64, 3.5], [7.0, 1.88, 6.76], [9.97, 2.89, 4.24], [5.53, 9.09, 3.52], [3.52, 8.58, 2.44], [7.95, 5.63, 0.49], [0.05, 1.06, 7.84], [6.04, 0.7, 3.01], [9.61, 1.64, 1.99], [10.13, 1.16, 10.33], [7.99, 10.25, 2.69], [4.56, 6.86, 3.98], [4.75, 2.62, 2.65], [10.06, 10.8, 3.9], [1.28, 1.41, 4.22], [3.72, 4.98, 8.29], [4.04, 6.83, 9.86], [10.19, 3.24, 8.92], [8.55, 5.12, 4.3], [3.4, 7.33, 7.41], [9.09, 10.77, 6.51], [5.39, 8.43, 6.14], [8.13, 1.23, 4.44], [5.0, 5.86, 6.09], [7.84, 9.81, 9.73], [5.84, 5.05, 10.07], [6.74, 6.49, 2.84], [4.63, 3.58, 6.49], [10.53, 5.79, 8.11], [7.74, 0.98, 0.66], [3.22, 8.68, 4.89], [2.14, 2.02, 9.07], [0.88, 2.85, 0.31], [5.33, 8.95, 8.9], [3.58, 9.79, 6.99], [8.1, 3.16, 10.37], [0.03, 5.38, 5.14], [5.23, 7.52, 1.15], [1.3, 8.44, 1.45], [5.65, 2.53, 0.38], [3.57, 0.24, 3.08], [2.53, 2.89, 2.09], [3.3, 9.0, 10.79], [8.95, 6.22, 6.35], [4.59, 1.46, 7.44], [6.09, 0.82, 9.44], [3.46, 2.08, 4.77], [2.38, 1.06, 6.74], [9.22, 2.62, 6.46], [8.38, 1.21, 8.66], [1.53, 4.55, 9.33], [7.31, 9.82, 5.07], [7.03, 7.08, 5.12], [9.22, 7.5, 9.81], [1.58, 9.89, 8.22], [3.51, 3.68, 10.43], [7.27, 4.41, 6.55], [2.58, 5.75, 5.74]], "Zr": [[1.83, 6.64, 3.29], [7.42, 3.42, 2.38], [9.89, 9.67, 0.91], [1.19, 3.46, 6.68], [5.61, 10.05, 0.82], [10.36, 4.61, 2.17], [9.64, 7.85, 3.88], [1.23, 7.46, 9.73], [4.5, 5.16, 1.72], [0.69, 7.78, 6.56], [8.06, 8.32, 7.43]]}}, "density": {"method": "The volume that VASP's r²SCAN gave after the learned potential's quench.", "known_error": "Against 31 measured amorphous metals it was 3% high on average, and its root-mean-square error in a change was 9%.", "g_per_cm3": 7.27}}